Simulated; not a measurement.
{"formula": "MnAlIrO6", "space_group": "P-31c", "property": "magnetic moments under pressure", "method": {"name": "r²SCAN+U (U = 1.7 eV on Mn), from cells of slightly less and more volume with the shape and atoms relaxed, at 0 K", "program": "dft", "known_error": "In our tests of r²SCAN on three strongly magnetic metals, the net moment's fall with pressure was within 12% of the measured one in two of them, but three times too small in YFe₂, and in 29 crystals whose d ln m/d ln V was 1 or more, another meta-GGA found no magnetic order in half, and typically differed by a factor of two in the rest."}, "notes": ["The values leave out spin–orbit coupling.", "The remaining notes are on the crystal's structure and ground state.", "The magnetic orders were compared without spin–orbit coupling, which is strong on Ir, and can change which is lowest.", "r²SCAN+U can choose the wrong magnetic order, or give one to a crystal that really has none."], "caution": "The crystal's structure or ground state is in some doubt; see the notes after the results.", "structure": {"cell": {"a": 4.855, "c": 8.414}, "sites": [["Mn", "2b", 0, 0, 0], ["Al", "2c", "1/3", "2/3", 0.25], ["Ir", "2d", "2/3", "1/3", 0.25], ["O", "12i", 0.0103, 0.3425, 0.1271]], "relaxed_in": "r²SCAN+U (U = 1.7 eV on Mn)", "starting_structure": "a calculated one from the Alexandria database"}, "values": {"log_moment_slope_with_log_volume": 2.2, "hydrostatic_bulk_modulus_GPa": 167}, "ground_state": {"method": "r²SCAN+U", "program": "dft", "energy_above_hull_meV_per_atom": 121, "magnetic_order": "ferrimagnetic"}, "notes_on_the_results": {"notes": ["With 2% less and more volume (steps of 0.02 in ln V), and the shape and atoms relaxed, in the same magnetic order, the pressure changes by +3.69 and −2.97 GPa, which is a bulk modulus of 167 GPa. Each 1% of volume changes a by 0.25% and c by 0.49%.", "The integral of the spin density's size, which is 0.64 μB per atom, changes by −4.10% when squeezed and by +4.71% when stretched, so d ln m/d ln V is 2.20. The net moment doesn't change.", "The remaining notes are on the crystal's structure and ground state.", "The crystal comes out as a metal with its U, which suits insulators: a U favours moments, and an order of charges or orbitals that would open a gap can be missed."]}, "run_times": {"this_property": ["r²SCAN+U relaxation in a fixed cell, 5 runs (18 atoms, 600 k-points, spin-polarised): from 24 s (1 step) to 44 s (4 steps) on 16 vCPUs (AMD EPYC), summing to 2.8 min."]}}